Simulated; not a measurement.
{"formula": "La2YCuTe5", "space_group": "Cmc2_1", "property": "effective masses", "method": {"name": "r²SCAN+rVV10 without spin–orbit coupling or phonons, as the bare bands' conductivity masses, averaged over each edge's carriers at 300 K", "program": "The DFT code and BoltzTraP2 26.3.1", "known_error": "In our tests against HSE06 with spin–orbit coupling, r²SCAN's mean masses were 8% off for the electrons of 12 semiconductors and 13% off for the holes of nine, which were mostly too light."}, "notes": ["A carrier's mass is the harmonic mean over directions.", "The distance to the next band is the least at one k-point, among the states within 0.1 eV of the edge.", "Spin–orbit coupling on its heavy atoms can change the masses markedly.", "The remaining notes are on the crystal's structure and ground state.", "r²SCAN+rVV10 puts Cu's and Ag's filled d levels too high, so such a compound's gap is typically 0.6 to 1.1 eV too narrow, and can close."], "caution": "The crystal's structure or ground state is in some doubt; see the notes after the results.", "values": {"electron_mass_mₑ": 0.47, "electron_masses_by_direction_mₑ": {"along a": 0.33, "along c": 0.53, "along b": 0.72}, "electron_density_of_states_mass_mₑ": 0.45, "effective_density_of_conduction_states_at_300_K_per_cm3": 7.6e+18, "conduction_bottom_at": "Γ", "distance_to_the_next_conduction_band_eV": 0.36, "hole_mass_mₑ": 0.47, "hole_masses_by_direction_mₑ": {"along a": 0.24, "along c": 0.77, "along b": 1.1}, "hole_density_of_states_mass_mₑ": 0.54, "effective_density_of_valence_states_at_300_K_per_cm3": 1e+19, "valence_top_at": "Γ", "distance_to_the_next_valence_band_eV": 0.19}, "structure": {"cell": {"a": 4.364, "b": 19.032, "c": 13.041}, "sites": [["La", "4a", 0, 0.1103, 0], ["La", "4a", 0, 0.1226, 0.3766], ["Y", "4a", 0, 0.1909, 0.6762], ["Cu", "4a", 0, 0.4302, 0.2337], ["Te", "4a", 0, 0.0402, 0.6321], ["Te", "4a", 0, 0.289, 0.015], ["Te", "4a", 0, 0.3107, 0.3398], ["Te", "4a", 0, 0.3543, 0.6855], ["Te", "4a", 0, 0.4999, 0.4051]], "relaxed_in": "r²SCAN+rVV10", "starting_structure": "a calculated one from the Alexandria database"}, "ground_state": {"method": "r²SCAN+rVV10", "program": "dft", "energy_above_hull_meV_per_atom": 11, "magnetic_order": "none"}, "notes_on_the_results": {"notes": ["The remaining notes are on the crystal's structure and ground state.", "The ground state's band edges weren't searched for again with spin–orbit coupling, so its gap with that may be too wide."]}, "run_times": {"this_property": ["r²SCAN+rVV10 single point with band energies, 6 runs (18 atoms, 80 k-points): from 39 s (bands at 28 k-points) to 2.0 min (bands at 320 k-points) on 16 vCPUs (AMD EPYC), summing to 9.0 min.", "BoltzTraP2, band interpolation and Boltzmann transport (18 atoms, 6 bands, 484 irreducible k-points): 13 s on 4 vCPUs (AMD EPYC).", "Together these used 2.4 vCPU-hours."]}}